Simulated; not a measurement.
{"formula": "Ba2Zn5Sn", "space_group": "Cmcm", "property": "relaxed structure and formation energy", "method": {"name": "r²SCAN", "program": "dft", "known_error": "On alloys and other crystals with few anions or none in our tests, it missed measured formation enthalpies by 0.05 eV per atom and volumes by 1.5% on average. Its competing phases and elements may have used any of our builds. Put on one zero, their energies agreed within 0.13 meV per atom in nine of ten, but about one magnetic run in fifty ended in another state."}, "notes": ["The values with spin–orbit coupling rest on a further run, with no atom moved and the spins started along c. All the others leave it out.", "The hull is built from a list of measured and predicted phases of these elements, in the same method. Most of those were relaxed by a learned potential and then loosely by DFT, which in a few left the potential's cell as it was.", "The states at the Fermi level are averaged over about 0.1 eV.", "A label such as Ba1 counts that element's sites, in the structure's order.", "The formation energy is relative to bcc Ba, hcp Zn and grey Sn.", "Our list of phases has no other structure of this formula, so none was compared.", "r²SCAN puts grey tin, the reference for Sn, about 0.1 eV per atom too far below white tin, the metal (against the real difference in Mehl et al., arXiv:2010.07168). So a metal's formation energy can be about 0.1 eV too high for each Sn atom, as our fit to measured intermetallics also finds, with a wide scatter. That changes its energy above the hull only where elemental Sn is a competing phase."], "caution": "Some of these results are doubtful; see the notes after them.", "values": {"formation_energy_eV_per_atom": -0.295, "energy_above_hull_meV_per_atom": 114, "cohesive_energy_eV_per_atom": 2.13, "band_gap_eV": 0.0, "states_at_fermi_level_per_eV_per_atom": 0.59, "unenhanced_sommerfeld_coefficient_mJ_per_K2_per_mol_of_atoms": 1.39, "density_g_per_cm3": 6.0, "volume_Å3_per_atom": 24.93, "magnetic_order": "ferromagnetic", "kind_of_order_is_decided_in_this_method": false, "net_moment_μB_per_formula_unit": 0.4, "formation_energy_with_spin_orbit_eV_per_atom": -0.296, "band_gap_with_spin_orbit_eV": 0.0, "states_at_fermi_level_with_spin_orbit_per_eV_per_atom": 0.59, "dimensions_of_bonding": 3, "is_polar": false, "nearest_neighbours_Å": {"Zn–Zn": 2.61, "Zn–Sn": 2.77, "Ba–Zn": 3.31}, "neighbours": {"Ba1": "10 Zn (2 at 3.37, 4 at 3.62 and 4 at 3.78 Å) and 4 Sn at 3.57 Å", "Ba2": "13 Zn at 3.31 to 3.50 Å and 2 Sn at 3.53 Å", "Zn1": "6 Zn (2 at 2.61 and 4 at 3.17 Å), 1 Sn at 2.77 Å and 5 Ba (1 at 3.35 and 4 at 3.78 Å)", "Zn2": "6 Zn at 2.63 to 3.17 Å and 4 Ba (2 at 3.31, 1 at 3.37 and 1 at 3.42 Å)", "Zn3": "4 Zn (1 at 2.61, 2 at 2.73 and 1 at 2.97 Å), 1 Sn at 2.78 Å and 5 Ba (1 at 3.36, 2 at 3.50 and 2 at 3.62 Å)", "Sn": "3 Zn (1 at 2.77 and 2 at 2.78 Å) and 6 Ba (2 at 3.53 and 4 at 3.57 Å)"}, "lowest_mixture_of_other_formulas": [{"formula": "BaZn5", "space_group": "Cmcm", "share_of_atoms": 0.625, "formation_energy_eV_per_atom": -0.26, "structure_is_from": "the Materials Project"}, {"formula": "BaZnSn", "space_group": "P6_3/mmc", "share_of_atoms": 0.312, "formation_energy_eV_per_atom": -0.636, "structure_is_from": "the Materials Project"}, {"formula": "Ba2Sn", "space_group": "Pnma", "share_of_atoms": 0.062, "formation_energy_eV_per_atom": -0.769, "structure_is_from": "the Materials Project"}], "energy_above_that_mixture_meV_per_atom": 114}, "structure": {"cell": {"a": 4.888, "b": 17.349, "c": 9.409}, "sites": [["Ba", "4a", 0, 0, 0], ["Ba", "4c", 0, 0.2107, 0.25], ["Zn", "4c", 0, 0.4039, 0.25], ["Zn", "8f", 0, 0.1848, 0.6102], ["Zn", "8f", 0, 0.3461, 0.5059], ["Sn", "4c", 0, 0.5636, 0.25]], "relaxed_in": "r²SCAN", "before_relaxation": {"source": "a guess, made by putting other elements into a structure that a learned potential had relaxed, and scaling its cell", "space_group": "Cmcm", "cell": {"a": 4.741, "b": 17.493, "c": 9.768}, "sites": [["Ba", "4a", 0, 0, 0], ["Ba", "4c", 0, 0.1997, 0.25], ["Zn", "4c", 0, 0.3904, 0.25], ["Zn", "8f", 0, 0.1885, 0.6107], ["Zn", "8f", 0, 0.3451, 0.5149], ["Sn", "4c", 0, 0.5528, 0.25]]}}, "notes_on_the_results": {"notes": ["DFT reaches this structure both by itself and after a learned potential has taken the relaxation's first steps. No distortion of lower symmetry was looked for, except any that an order of spins or orbitals brings, so the crystal may be unstable against one.", "The magnetic order is undecided, since no order with opposed spins was tried. DFT often gives a metal weak moments that the real one lacks, so this one's may not be real."]}, "run_times": {"relaxation_and_ground_state": ["The learned potential PET-MAD, first guess at the structure, which DFT may not use (16 atoms): 19 s on 4 vCPUs (Intel Xeon).", "r²SCAN single point, 3 runs (16 atoms): from 31 s (80 k-points, light settings) to 50 s (24 k-points, spin-polarised) on 4 vCPUs (Intel Xeon), summing to 2.0 min.", "r²SCAN single point, 3 runs (16 atoms, spin-polarised): from 7 s (80 k-points, light settings) to 58 s (240 k-points) on 16 vCPUs, summing to 86 s.", "r²SCAN relaxation, 2 runs (16 atoms, spin-polarised): 22 s (40 k-points, 4 steps) and 69 s (120 k-points, 6 steps) on 16 vCPUs (Intel Xeon).", "r²SCAN single point with band energies (16 atoms, 240 k-points, bands at 118 k-points, spin-polarised): 73 s on 16 vCPUs (Intel Xeon).", "r²SCAN single point with density of states (16 atoms, 48 k-points, 384-point k-mesh for the density of states, spin-polarised): 62 s on 16 vCPUs (Intel Xeon).", "r²SCAN+SOC single point with density of states (16 atoms, 48 k-points, 384-point k-mesh for the density of states): 2.3 min on 16 vCPUs (Intel Xeon).", "Together these used 2.2 vCPU-hours."]}}